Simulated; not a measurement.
{"material": "amorphous Hf₅₇Al₂₈Si₁₅ oxide", "family": "amorphous high-κ oxides", "design": {"base": "Hf", "second": "Al", "second_percent": 28, "third": "Si", "third_percent": 15, "fourth": null, "fourth_percent": 0, "nitrogen": 0}, "nominal_atomic_percent": {"Al": 9.79, "Hf": 19.93, "O": 65.03, "Si": 5.24}, "method": "One cell of this glass, which learned potentials quenched from the melt and DFT then relaxed. One cell's values scatter about the glass's. Springs kept the hot anions from pairing. So fast a quench leaves more disorder than a real glass has, and the composition may really crystallise or unmix. VASP then calculated the cells in r²SCAN+rVV10 at one k-point, without spin. A cell counts as relaxed if no force is over 0.15 eV/Å. A learned potential proposes how the ions follow a strain or a field, and directions in which it slides are pinned. That can leave one cell's modulus a fifth too high. The moduli are Voigt's averages, an upper bound. Neighbours are counted within 1.32 times the cation's usual distance to its three nearest anions, and their means are over the cations. The mean bond length averages each kind of bond's median. The formation energy is from the elements' crystals and molecules, whose runs had their own cutoff and k-meshes, with no correction. The electrons' responses are plain r²SCAN's. The spectrum is of independent electrons on a finer mesh, with the empty bands raised by HSE06's shift. Tauc's line is fitted where α is 30,000 to 200,000 per cm, and no gap is given where it ends well below the cells' lowest transitions. The index is at 633 nm, from ε∞ in a finite field, with that spectrum's dispersion.", "check_against_measurements": {"summary": "Against measurements on dense films and bulk glasses of oxides and oxynitrides, this method's mean error, and its root-mean-square error in a change, were: density 1% low and 5% (45 cases); Young's modulus 18% low and 21% (29 cases); index 1% high and 3% (34 cases); dielectric constant κ 3% low and 37% (76 cases); Tauc gap 13% low and 23% (31 cases, and 1 with no value). Over amorphous materials of all sorts, they were 1% high and 2% for 50 bond lengths, and 1% high and 13% for 53 coordination numbers. No formation energy or thermal conductivity was compared.", "properties": {"density": {"bar": "met", "least_change_taken_as_resolved": "12%"}, "Young's modulus": {"bar": "missed, with an error in a change of 21% (23% among films), against a bar of 11% and 64% for predicting no change", "least_change_taken_as_resolved": "26%"}, "refractive index": {"bar": "missed, with an error in a change of 4.1% among films, against a bar of 3.5% and 19% for predicting no change", "least_change_taken_as_resolved": "7%"}, "dielectric constant κ": {"bar": "missed, with an error in a change of 37% (45% among films), against a bar of 15% and 90% for predicting no change", "least_change_taken_as_resolved": "57%"}, "Tauc gap": {"bar": "missed, with an error in a change of 23%, against a bar of 9% and 39% for predicting no change", "least_change_taken_as_resolved": "26%"}, "mean bond length": {"bar": "missed, with an error in a change of 2.7% among films, against a bar of 2% and 22% for predicting no change", "least_change_taken_as_resolved": "4%"}, "mean coordination number": {"bar": "missed, with an error in a change of 13% (15% among films), against a bar of 10% and 69% for predicting no change", "least_change_taken_as_resolved": "17%"}}}, "atoms_in_the_cell": {"Al": 10, "Hf": 20, "O": 65, "Si": 5}, "density_g_per_cm3": 6.807, "youngs_modulus_gpa": 144.859, "mean_coordination": 5.657, "mean_bond_length_angstrom": 1.999, "formation_energy_ev_per_atom": -3.456, "bulk_modulus_gpa": 113.27, "shear_modulus_gpa": 56.284, "failures": [], "structure_from_the_learned_potential": {"cubic_cell_side_angstrom": 10.778, "positions_angstrom": {"Al": [[4.979, 10.465, 4.74], [1.15, 2.294, 3.417], [10.593, 6.904, 9.733], [4.024, 2.623, 0.303], [2.314, 0.524, 5.582], [6.989, 10.443, 7.089], [3.855, 3.724, 8.873], [8.752, 5.097, 1.738], [7.975, 0.523, 9.954], [5.157, 0.476, 9.101]], "Hf": [[3.547, 9.209, 7.652], [4.518, 8.793, 10.738], [2.318, 5.079, 3.541], [2.127, 7.571, 1.731], [0.919, 4.115, 0.441], [3.299, 3.35, 5.86], [6.782, 10.422, 1.654], [9.939, 7.164, 4.046], [6.733, 4.537, 4.532], [8.029, 1.366, 4.684], [3.147, 7.815, 4.913], [6.399, 7.726, 3.27], [9.893, 3.951, 4.887], [8.305, 7.111, 6.69], [5.302, 6.166, 7.794], [4.693, 2.264, 3.133], [9.533, 8.769, 1.136], [1.788, 0.432, 0.761], [5.293, 5.561, 0.795], [9.512, 1.656, 1.682]], "O": [[8.966, 7.315, 10.366], [5.155, 8.634, 4.469], [3.609, 6.649, 3.305], [4.001, 1.381, 4.995], [7.769, 1.476, 0.651], [8.57, 4.649, 3.477], [6.219, 5.764, 2.793], [4.959, 5.041, 9.631], [9.679, 3.734, 1.128], [8.276, 0.48, 2.9], [6.234, 7.298, 10.722], [7.913, 7.283, 4.619], [9.452, 0.938, 9.218], [2.805, 3.124, 3.199], [0.535, 4.083, 3.531], [1.614, 2.176, 5.233], [0.225, 1.791, 7.453], [0.538, 7.851, 0.318], [0.869, 10.312, 5.17], [5.45, 8.817, 1.814], [5.17, 10.338, 7.451], [4.985, 3.604, 1.419], [2.356, 4.998, 5.51], [9.948, 8.323, 5.789], [9.954, 2.036, 3.784], [3.427, 9.822, 5.528], [3.627, 10.193, 9.428], [3.765, 6.917, 0.726], [3.531, 1.358, 1.343], [2.668, 9.333, 0.834], [1.767, 8.25, 6.805], [6.586, 0.14, 5.395], [9.481, 6.692, 2.106], [6.902, 0.666, 8.599], [9.794, 5.752, 5.65], [5.683, 10.549, 10.698], [4.437, 4.384, 7.309], [10.503, 10.7, 1.011], [10.301, 7.413, 8.06], [7.502, 5.288, 0.415], [2.316, 8.947, 3.334], [8.148, 3.24, 5.614], [4.448, 7.809, 8.9], [2.795, 3.728, 10.411], [7.485, 8.756, 7.196], [0.232, 5.246, 9.813], [10.562, 8.99, 3.043], [6.647, 5.759, 6.214], [4.193, 7.302, 6.535], [2.429, 0.403, 7.362], [1.567, 1.317, 9.759], [6.667, 2.601, 3.695], [4.643, 2.178, 9.479], [1.655, 5.526, 1.58], [4.778, 3.99, 4.545], [7.882, 8.786, 2.4], [0.828, 2.254, 1.473], [2.554, 2.928, 7.832], [7.362, 6.301, 8.549], [1.478, 0.503, 2.95], [8.161, 9.778, 0.086], [10.695, 9.959, 7.786], [1.16, 6.82, 3.929], [8.733, 0.551, 6.585], [5.387, 0.352, 3.064]], "Si": [[0.184, 8.554, 7.04], [9.905, 0.61, 7.73], [7.554, 6.581, 10.14], [1.672, 1.589, 8.184], [1.016, 9.89, 3.65]]}}, "structure_relaxed_by_dft": {"cubic_cell_side_angstrom": 10.699, "positions_angstrom": {"Al": [[4.868, 10.369, 4.702], [1.143, 2.262, 3.406], [10.478, 6.858, 9.576], [4.062, 2.674, 0.29], [2.281, 0.559, 5.573], [6.884, 10.325, 7.042], [3.818, 3.773, 8.797], [8.68, 5.041, 1.616], [7.957, 0.49, 9.879], [5.101, 0.496, 9.069]], "Hf": [[3.424, 9.166, 7.66], [4.375, 8.776, 0.041], [2.226, 5.088, 3.413], [1.921, 7.579, 1.765], [0.896, 4.042, 0.251], [3.345, 3.481, 5.765], [6.752, 10.318, 1.648], [9.903, 6.259, 4.055], [6.899, 4.565, 4.501], [7.886, 1.336, 4.591], [3.146, 7.629, 4.925], [6.414, 7.663, 3.312], [10.193, 3.376, 5.519], [8.261, 6.94, 6.639], [5.273, 6.17, 7.799], [4.706, 2.3, 3.128], [9.499, 8.663, 1.154], [1.783, 0.523, 0.713], [5.16, 5.628, 0.869], [9.444, 1.709, 1.681]], "O": [[8.885, 7.254, 10.29], [5.143, 8.564, 4.484], [3.593, 6.535, 3.234], [3.872, 1.396, 4.962], [7.732, 1.479, 0.621], [8.551, 4.638, 3.323], [6.131, 5.763, 2.756], [4.905, 5.064, 9.582], [9.602, 3.702, 0.951], [8.283, 0.454, 2.86], [6.129, 7.3, 10.633], [7.881, 6.822, 4.551], [9.44, 0.74, 9.078], [2.768, 3.154, 3.339], [0.379, 4.311, 3.93], [1.489, 2.279, 5.263], [0.047, 1.912, 7.302], [0.537, 7.817, 0.173], [0.857, 10.264, 5.058], [5.436, 8.729, 1.84], [5.097, 10.206, 7.513], [4.929, 3.65, 1.462], [2.574, 5.241, 5.411], [9.939, 7.888, 5.526], [9.974, 2.035, 3.836], [3.382, 9.764, 5.591], [3.455, 10.246, 9.451], [3.604, 6.935, 0.737], [3.523, 1.433, 1.328], [2.55, 9.349, 0.921], [1.749, 8.092, 6.676], [6.417, 0.215, 5.413], [9.502, 6.588, 2.041], [6.862, 0.656, 8.541], [9.665, 5.264, 5.918], [5.611, 10.488, 10.647], [4.419, 4.396, 7.251], [10.432, 0.086, 0.939], [10.143, 7.363, 7.917], [7.378, 5.262, 0.4], [2.502, 8.885, 3.4], [8.196, 3.118, 5.575], [4.276, 7.805, 8.931], [2.835, 3.78, 10.343], [7.448, 8.651, 7.014], [0.222, 5.202, 9.559], [0.149, 8.924, 2.674], [6.578, 5.659, 6.246], [4.232, 7.359, 6.575], [2.275, 0.532, 7.359], [1.348, 1.657, 9.702], [6.714, 2.628, 3.541], [4.599, 2.21, 9.363], [1.503, 5.435, 1.511], [4.923, 3.888, 4.578], [7.889, 8.714, 2.463], [0.861, 2.371, 1.579], [2.421, 3.101, 7.735], [7.304, 6.279, 8.499], [1.607, 0.544, 2.909], [8.102, 9.686, 0.117], [10.619, 9.83, 7.46], [1.15, 6.834, 3.779], [8.622, 0.503, 6.45], [5.363, 0.373, 3.065]], "Si": [[0.154, 8.367, 6.79], [9.794, 0.516, 7.559], [7.451, 6.563, 10.085], [1.546, 1.776, 8.109], [1.163, 9.812, 3.561]]}}, "run_times": ["melt and quench on the learned potential PET-MAD-S 1.6 (with VASP's single points, to correct its pressure), 6 runs (100 to 103 atoms): 6,459 to 8,254 s each on 4 vCPUs (AMD EPYC).", "r²SCAN+rVV10 relaxation in VASP, 6 runs (100 to 103 atoms): 406 to 1,111 s each on 16 vCPUs (AMD EPYC, Intel Xeon).", "r²SCAN response to a field in VASP, 4 runs (100 to 103 atoms): 1,271 to 2,251 s each on 16 vCPUs (AMD EPYC).", "r²SCAN+rVV10 force constants in VASP, 4 runs (100 to 103 atoms): 333 to 848 s each on 16 vCPUs (AMD EPYC).", "r²SCAN+rVV10 elastic constants in VASP, 6 runs (100 to 103 atoms): 738 to 1,164 s each on 16 vCPUs (AMD EPYC, Intel Xeon).", "HSE06 levels in VASP, 4 runs (100 to 103 atoms): 197 to 269 s each on 16 vCPUs (AMD EPYC, Intel Xeon).", "r²SCAN optical spectrum in VASP, 4 runs (100 to 103 atoms): 559 to 1,027 s each on 16 vCPUs (AMD EPYC)."]}